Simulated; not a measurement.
{"molecule": "CHFBrI", "what": "The cross section and rate for the ionisation of bromofluoroiodomethane by electrons, with its polarisability, in the gas", "formula": "CHBrFI", "about": "Each species is calculated as one molecule in vacuum, in its lowest form found. Molecules are chosen to fill series, and some have never been made.", "method": {"structure": "The lowest form found of the neutral, a singlet, from starts that the learned potential OrbMol-v2 proposed. It was relaxed in ωB97X-D3(BJ), in PySCF.", "cross_section": "The binary-encounter-Bethe (BEB) model of Kim and Rudd (Phys. Rev. A 50, 3954), a formula with no fitted constant, on the binding and kinetic energies of Hartree–Fock orbitals from PySCF 2.15.1. Those are in def2-TZVP. The level with the largest share (92%) of the orbital that ωB97X-D3(BJ)'s ion lacks is moved to ωB97M-V's vertical ionisation energy, as is any that lies above that, and the others keep Hartree–Fock's energies, which are often too deep. The rates depend strongly on those levels, so they're rougher than the peak. It's the total over all the ions that a collision gives, but leaves out excitation followed by autoionisation. Orbitals of like energies are listed together. Atoms beyond Ne have that basis uncontracted, and SBKJC core potentials, after Huo and Kim (Chem. Phys. Lett. 319, 576). Ionisation from those cores is left out.", "on_G₀W₀'s_levels": "The same sum, on ωB97X-D3(BJ)'s orbitals in that basis, with their binding energies from PySCF's G₀W₀ (density-fitted, by analytic continuation), and with no level moved. Each estimates a band of the photoelectron spectrum, without spin–orbit coupling, though beyond about 20 eV a real band often breaks up into satellites. Levels that DFT puts deeper than 40 eV only keep DFT's energies, and are marked so. A level's make-up is Löwdin's, in the free atoms' orbitals.", "dipole_and_polarisability": "ωB97M-V without its VV10 term, in PySCF, with all electrons in x2c-TZVPPall and diffuse functions. The polarisability is the electronic part alone, from the dipole in small static fields."}, "checks_against_measurements": ["On 13 measured peak cross sections of main-group molecules (etchants, CO2 and halides of Si, Ga, Ge and Sn), BEB on Hartree–Fock's levels is off by a mean of 1.54 Å² (20.6%), and it misses the limits that were set beforehand (20% in values, 50% in their differences, and 85% of those with the right sign). Its mean signed error is -9.8%, and its largest is 3.71 Å². Its differences between related molecules are 38% off, and 10 of the 11 that are clearly not zero have the right sign. On those 13, BEB on G₀W₀'s levels is off by 22.7%, and misses the limits too. On 7 more (alcohols, oxides of nitrogen and C2H2), which are too few to judge, the two are off by 12.5% and 20.6%, or 16.1% and 19.5% with a rough value for SiMe4.", "The rates, and the cross sections away from the peak, aren't checked.", "On 240 measured photoelectron bands up to 20 eV, of 50 small closed-shell molecules with no metal (matched in order), G₀W₀ is off by a mean of 0.24 eV (1.6%) and at most 1.0 eV, which passes the limit of 3% that was set beforehand. On 58 measured first bands of closed shells, many with heavy atoms, G₀W₀ is off by a mean of 0.15 eV (1.3%) and at most 0.5 eV, which passes the limit of 3% that was set beforehand. Radicals' aren't checked.", "On 16 measured polarisabilities (of hydrides, halides, three metallocenes and OsO4), ωB97M-V is off by a mean of 0.31 Å³ (3.6%), which passes the limit of 6% that was set beforehand, as do its trends. It had no case like this one, so this counts as unchecked."], "vertical_ionisation_energy_eV": {"ωB97M-V": 9.84, "PBE0-D3(BJ)": 9.69, "r²SCAN-D4": 9.6, "B2GP-PLYP-D3(BJ)": 9.82, "CCSD(T)": 9.89}, "Hartree–Fock_orbitals_[binding_eV,kinetic_eV,electrons]": [[10.4, 15.4, 2, "moved to the ionisation energy"], [10.6, 14.6, 2], [11.6, 21.0, 2], [12.1, 19.8, 2], [13.6, 31.9, 2], [15.2, 40.6, 2], [19.0, 62.0, 2], [19.7, 73.5, 2], [20.8, 62.4, 2], [23.7, 37.0, 2], [26.4, 25.6, 2], [30.2, 23.6, 2], [45.1, 99.8, 2], [311.1, 436.4, 2], [716.6, 1013.4, 2]], "BEB_cross_section_Å²": {"10 eV": 0.0309, "12 eV": 0.718, "15 eV": 2.49, "20 eV": 5.12, "30 eV": 8.52, "50 eV": 11.1, "70 eV": 11.4, "100 eV": 10.9, "200 eV": 8.48, "500 eV": 4.91, "1000 eV": 2.96}, "its_peak": {"eV": 68, "Å²": 11.4}, "BEB_rate_coefficient_for_Maxwellian_electrons_m³_per_s": {"kT = 2 eV": {"value": 3.9e-16, "with_the_methods'_highest_and_lowest_ionisation_energies": [3.9e-16, 4.3e-16]}, "kT = 3 eV": {"value": 3.1e-15, "with_the_methods'_highest_and_lowest_ionisation_energies": [3.1e-15, 3.3e-15]}, "kT = 5 eV": {"value": 1.9e-14, "with_the_methods'_highest_and_lowest_ionisation_energies": [1.9e-14, 1.9e-14]}, "kT = 10 eV": {"value": 8.9e-14, "with_the_methods'_highest_and_lowest_ionisation_energies": [8.9e-14, 9.1e-14]}}, "on_G₀W₀'s_levels": {"G₀W₀_levels_[binding_eV,kinetic_eV,electrons,make-up]": [[10.1, 16.1, 2, "77% I 5p, 22% Br 4p"], [10.3, 15.5, 2, "94% I 5p"], [11.1, 22.3, 2, "73% Br 4p"], [11.5, 21.0, 2, "80% Br 4p"], [12.9, 42.0, 2, "28% Br 4p, 27% F 2p"], [13.9, 55.2, 2, "45% F 2p, 21% Br 4p"], [17.1, 59.5, 4, "56% F 2p"], [18.6, 57.8, 2, "49% F 2p, 31% C 2p"], [21.2, 42.1, 2, "31% I 5s, 22% F 2p"], [23.2, 21.4, 2, "46% I 5s"], [26.1, 22.7, 2, "58% Br 4s"], [38.7, 99.0, 2, "77% F 2s"], [284.7, 435.9, 2, "100% C 1s", "DFT's"], [674.9, 1012.8, 2, "100% F 1s", "DFT's"]], "BEB_cross_section_Å²": {"12 eV": 0.836, "15 eV": 2.75, "20 eV": 5.56, "30 eV": 9.29, "50 eV": 12.0, "70 eV": 12.4, "100 eV": 11.8, "200 eV": 9.18, "500 eV": 5.32, "1000 eV": 3.21}, "its_peak": {"eV": 67, "Å²": 12.4}, "BEB_rate_coefficient_for_Maxwellian_electrons_m³_per_s": {"kT = 2 eV": 4.3e-16, "kT = 3 eV": 3.4e-15, "kT = 5 eV": 2e-14, "kT = 10 eV": 9.7e-14}, "agreement": "Its first level, at 10.06 eV, is within 1% of ωB97M-V's vertical ionisation energy without its spin–orbit shift. Its peak is 8% above that on Hartree–Fock's levels, and its rate at kT = 3 eV is 9% above theirs."}, "in_ωB97M-V": {"dipole_moment_D": 1.1, "mean_polarisability_Å³": 10.6}, "atoms_in_ωB97X-D3(BJ)_Å": "C 0.000 0.000 0.000; H -0.142 -0.772 -0.750; F -1.199 0.531 0.333; Br 0.793 -0.818 1.544; I 1.250 1.500 -0.826", "run_times": ["ωB97X-D3(BJ) relaxations of a neutral species, with its vibrations, and its single points in four functionals and with spin–orbit coupling, and its ions at that structure, its Hartree–Fock orbitals and its dipole in small fields, in PySCF (5 atoms): 349 s on 4 vCPUs (AMD EPYC).", "ωB97X-D3(BJ) single points of a neutral and its cation, with the neutral's Hartree–Fock orbitals and G0W0 levels, in PySCF (5 atoms): 51 s on 4 vCPUs (AMD EPYC)."]}